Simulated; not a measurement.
{"formula": "KLi3O2", "space_group": "P2_1/c", "property": "spin–orbit splittings at the band edges", "method": {"name": "r²SCAN with spin–orbit coupling", "program": "dft", "known_error": "In our tests on 11 semiconductors with no atom heavier than tellurium, r²SCAN's split-off energies were typically 5% under the measured ones (in Carrier and Wei, arXiv:cond-mat/0403409), while its gaps are usually too narrow, and its spin splittings have had only one test against measurement (Sakano et al., arXiv:1205.3005)."}, "notes": ["The bands, and so the gap, were made self-consistent with spin–orbit coupling, with no atom moved.", "The crystal has an inversion, which with time reversal keeps every level twofold, so no band's spins are split.", "The remaining notes are on the crystal's structure and ground state.", "The gap in r²SCAN is typically 20 to 30% too narrow, by our tests."], "values": {"r²SCAN_gap_without_the_coupling_eV": 3.92, "r²SCAN_gap_with_the_coupling_eV": 3.92, "valence_top_at": "Γ", "conduction_bottom_at": "Γ", "valence_spin_splitting_meV": 0, "valence_spin_splitting_coefficient_α_eV_Å": 0, "conduction_spin_splitting_meV": 0, "conduction_spin_splitting_coefficient_α_eV_Å": 0}, "structure": {"cell": {"a": 6.954, "b": 6.803, "c": 5.797, "beta": 89.73}, "sites": [["K", "4e", 0.0758, 0.1176, 0.2506], ["Li", "4e", 0.3022, 0.6271, 0.2506], ["Li", "4e", 0.4004, 0.5913, 0.6158], ["Li", "4e", 0.4018, 0.1532, 0.5599], ["O", "4e", 0.3122, 0.6442, 0.9328], ["O", "4e", 0.318, 0.1121, 0.895]], "relaxed_in": "r²SCAN", "starting_structure": "a calculated one from the Open Quantum Materials Database"}, "ground_state": {"method": "r²SCAN", "program": "dft", "energy_above_hull_meV_per_atom": 44, "magnetic_order": "none"}, "notes_on_the_results": {"notes": ["Without the coupling, neither edge is a threefold level that lies clear of the other bands, so no split-off energy is given."]}, "run_times": {"this_property": ["r²SCAN+SOC single point with band energies (24 atoms, 36 k-points, with a search for the band edges over many further k-points): 7 s on 16 vCPUs (AMD EPYC)."]}}